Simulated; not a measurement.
{"formula": "Li5MgAu6", "space_group": "P2/m", "property": "Bader charges", "method": {"name": "r²SCAN, with Bader's analysis of the density", "program": "our DFT code", "known_error": "In our tests on over 100 crystals, our DFT code's and VASP's mean charges of an element differed by 0.01 e in the median, and by about 0.3 e at most, in perchlorates, where our DFT code's match a calculation with all the electrons."}, "notes": ["Sites are numbered by element in the order of the structure's list, and are given only where an element's atoms differ by 0.05 e or more.", "A Bader charge is not an oxidation state: in a salt it's usually smaller, and in an alloy it also counts how the atoms share the space.", "Our own script averages the atoms' charges, and gives any maximum of the density on a bond between two like atoms of a non-metal or metalloid to those atoms.", "Electrons between the atoms, as in an electride, count as an atom's unless the density has a maximum there.", "The values leave out spin–orbit coupling."], "structure": {"cell": {"a": 4.42, "b": 6.262, "c": 6.873, "beta": 105.55}, "sites": [["Li", "1a", 0, 0, 0], ["Li", "2m", 0.3336, 0, 0.6691], ["Li", "2n", 0.3349, 0.5, 0.6674], ["Mg", "1b", 0, 0.5, 0], ["Au", "2j", 0.5, 0.2397, 0], ["Au", "4o", 0.1707, 0.2456, 0.3397]], "relaxed_in": "r²SCAN", "starting_structure": "a calculated one from the Alexandria database"}, "values": {"mean_charges_e": {"Li": 0.86, "Mg": 1.62, "Au": -0.99}, "charges_of_unlike_sites_e": {"Au1": -1.07, "Au2": -0.95}, "mean_basin_volumes_Å3": {"Li": 3.2, "Mg": 5.5, "Au": 27.0}}, "ground_state": {"method": "r²SCAN", "program": "our DFT code", "energy_above_hull_meV_per_atom": 3, "magnetic_order": "none"}, "run_times": {"this_property": ["Our DFT code, r²SCAN single point with Bader charges (12 atoms, 480 k-points): 19 s on 16 vCPUs (Intel Xeon)."]}}